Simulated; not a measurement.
{"formula": "Li4Y3SbS8", "space_group": "R-3m", "property": "effective masses", "method": {"name": "r²SCAN without spin–orbit coupling or phonons, as the bare bands' conductivity masses, averaged over each edge's carriers at 300 K", "program": "The DFT code and BoltzTraP2 26.3.1", "known_error": "In our tests against HSE06 with spin–orbit coupling, r²SCAN's mean masses were 8% off for the electrons of 12 semiconductors and 13% off for the holes of nine, which were mostly too light."}, "notes": ["A carrier's mass is the harmonic mean over directions.", "The distance to the next band is the least at one k-point, among the states within 0.1 eV of the edge.", "The calculated cell is nearly 4 copies of a smaller one. That folds the bands, so the next band can be the same one, brought from another wavevector.", "The remaining notes are on the crystal's structure and ground state.", "The gap in r²SCAN is typically 20 to 30% too narrow, by our tests."], "values": {"electron_mass_mₑ": 0.63, "electron_masses_by_direction_mₑ": {"in the ab plane": 0.6, "along c": 0.69}, "electron_density_of_states_mass_mₑ": 1.0, "effective_density_of_conduction_states_at_300_K_per_cm3": 2.6e+19, "distance_to_the_next_conduction_band_eV": 0.0, "hole_mass_mₑ": 0.66, "hole_masses_by_direction_mₑ": {"in the ab plane": 0.55, "along c": 1.1}, "hole_density_of_states_mass_mₑ": 2.1, "effective_density_of_valence_states_at_300_K_per_cm3": 7.5e+19, "distance_to_the_next_valence_band_eV": 1.19}, "structure": {"cell": {"a": 7.823, "c": 18.525}, "sites": [["Li", "3a", 0, 0, 0], ["Li", "9e", 0.5, 0, 0], ["Y", "9d", 0.5, 0, 0.5], ["Sb", "3b", 0, 0, 0.5], ["S", "6c", 0, 0, 0.2498], ["S", "18h", 0.1666, 0.8334, 0.0832]], "relaxed_in": "r²SCAN", "starting_structure": "a calculated one from the Alexandria database"}, "ground_state": {"method": "r²SCAN", "program": "dft", "energy_above_hull_meV_per_atom": 14, "magnetic_order": "none"}, "notes_on_the_results": {"notes": ["Two bands meet at the conduction bottom, to within 5 meV."]}, "run_times": {"this_property": ["r²SCAN single point with band energies, 2 runs (16 atoms, 3×3×3 k-mesh): 6 s (bands at 5 k-points) and 13 s (bands at 28 k-points) on 4 vCPUs (Intel Xeon).", "r²SCAN single point with band energies, 4 runs (16 atoms, 3×3×3 k-mesh): from 11 s (bands at 166 k-points) to 27 s (bands at 320 k-points) on 16 vCPUs, summing to 65 s.", "BoltzTraP2, band interpolation and Boltzmann transport (16 atoms, 5 bands, 412 irreducible k-points): 13 s on 4 vCPUs (AMD EPYC).", "Together these used 19 vCPU-minutes."]}}